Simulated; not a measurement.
{"formula": "CaAl3(BO3)4", "space_group": "R32", "property": "orbital make-up of the electronic states", "method": {"name": "r²SCAN, with Löwdin's projections of the states", "program": "our DFT code", "known_error": "In our tests on 61 crystals, our DFT code and VASP agreed within 0.05 eV on a centre and 1 point on a share nine times in ten, but another choice of orbitals often changes a share by 10 to 60% of itself, and typically moves a centre by 0.1 eV, or by 0.3 for an early metal's d and 0.7 for a metal's p."}, "notes": ["Our DFT code projects the states on free atoms' orbitals, made orthogonal by Löwdin's method, and our own script averages over energy, so counts and shares are approximate.", "A shell's centre is the mean energy of the middle 80% of its filled states, over all its element's atoms, and its marks are the means around their 10% and 90% points. Its count includes its share of the bonds, so a formally empty shell has one too.", "What a shell has below the lowest energy that is counted, as in the 2s bands of N, O and F, is left out, so its count can be short.", "Energies are from the valence-band top, and states are counted down to −12 eV. A shell may have gaps between its marks, so its centre is a mean and needn't be a level. Weight in a distant band can pull a mark far out, and the centre too.", "The shares of the highest filled and the lowest empty state are means over any states that are degenerate with them. Those within 0.3 eV can differ, since a flatter band nearby can outweigh that state.", "The rest of the states lies in shells that aren't named, such as most elements' outer s, or in no orbital, as between the atoms. Most metals' empty p shells aren't projected on, so their neighbours' counts and shares take in part of that weight.", "The empty d shell of Ca is projected on for the shares, and not for the counts.", "The d shell of Ca is wide enough to take in part of the neighbours' states, so its weight in the filled states can be too high.", "The remaining notes are on the crystal's structure and ground state.", "By the formula's charges, its anions' p bands have holes, which r²SCAN tends to spread too far. A real crystal would probably trap those, on single anions or between two, and so have a wider gap.", "r²SCAN can choose the wrong magnetic order, or give one to a crystal that really has none."], "caution": "The crystal's structure or ground state is in some doubt; see the notes after the results.", "structure": {"cell": {"a": 9.276, "c": 7.329}, "sites": [["Ca", "3a", 0, 0, 0], ["Al", "9d", 0.5577, 0, 0], ["B", "3b", 0, 0, 0.5], ["B", "9e", 0.4409, 0, 0.5], ["O", "9e", 0.5902, 0, 0.5], ["O", "9e", 0.8518, 0, 0.5], ["O", "18f", 0.0355, 0.2218, 0.1925]], "relaxed_in": "r²SCAN", "starting_structure": "a calculated one from the Alexandria database"}, "values": {"filled_shells": {"Al 3p": {"electrons_per_atom": 0.7, "centre_eV": -4.58, "lower_mark_eV": -7.1, "upper_mark_eV": -1.9}, "B 2p": {"electrons_per_atom": 1.0, "centre_eV": -4.63, "lower_mark_eV": -6.5, "upper_mark_eV": -2.3}, "O 2p": {"electrons_per_atom": 5.0, "centre_eV": -2.93, "lower_mark_eV": -6.5, "upper_mark_eV": -0.6}}, "shares_within_0.3_eV_of_the_valence_band_top_percent": {"O 2p": 96, "B 2p": 1, "Ca 3d": 1, "the rest": 2}, "shares_within_0.3_eV_of_the_conduction_band_bottom_percent": {"O 2p": 97, "B 2p": 1, "Ca 3d": 1, "the rest": 1}, "shares_of_the_highest_filled_state_percent": {"O 2p": 98, "the rest": 1}, "shares_of_the_lowest_empty_state_percent": {"O 2p": 97, "Ca 3d": 1, "B 2p": 1, "the rest": 2}, "other_spins_edge_below_the_valence_band_top_eV": 0.16, "other_spins_edge_above_the_conduction_band_bottom_eV": 6.93, "top_and_bottom_have_opposite_spins": false}, "ground_state": {"method": "r²SCAN", "program": "our DFT code", "energy_above_hull_meV_per_atom": 44, "magnetic_order": "ferromagnetic", "kind_of_order_is_decided_in_this_method": false}, "notes_on_the_results": {"notes": ["The remaining notes are on the crystal's structure and ground state.", "The magnetic order is undecided, since a rougher run with opposed spins, which are slight within the atomic spheres, ended near or below parallel spins and wasn't followed up."]}, "run_times": {"this_property": ["Our DFT code, r²SCAN single point with density of states, 2 runs (20 atoms, 7×7×7 k-mesh, 10×10×10 k-mesh for the density of states, spin-polarised): 52 to 65 s each on 16 vCPUs (AMD EPYC).", "Of these, the runs added for the analysis of the shells (methods run: r²SCAN) used 14 vCPU-minutes.", "Of these, the runs added for the analysis of the band edges (methods run: r²SCAN) used 17 vCPU-minutes.", "A calculation may also rest on runs that weren't added for it."]}}